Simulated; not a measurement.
{"formula": "MgZnPtO4", "space_group": "Imma", "property": "Seebeck coefficient against doping and temperature", "of": {"carriers": "electrons"}, "method": {"name": "Boltzmann equation at a constant relaxation time, on r²SCAN's bands with spin–orbit coupling", "program": "The DFT code and BoltzTraP2 26.3.1", "known_error": "In our only tests with gaps over 1 eV in r²SCAN, on three oxides and TiCoSb, whose gaps reach 2.2 eV, it fell short of all 14 measured coefficients, typically by a third."}, "notes": ["BoltzTraP2 interpolated the bands from 118 k-points that symmetry leaves distinct, and misses further points near the edges by about 1 meV.", "Each mass is that of one parabolic band with as many electrons and the same conductivity or Seebeck coefficient.", "The values without an axis are for grains of all orientations side by side.", "While one sign of carrier conducts, the coefficient depends on how the relaxation time changes with energy, and not on its length. The second set of values has scattering in proportion to the density of states, which in doped crystals missed measurements by more, nearly always falling short, and sometimes had the wrong sign.", "Doping only moves the Fermi level in the static crystal's bands, which is crude at 10²¹ per cm³. Phonon drag and polarons are left out, and whether the crystal can be so doped or so heated isn't calculated.", "The remaining notes are on the crystal's structure and ground state.", "The gap of an oxide of Zn, Cd, In or tetravalent Sn in r²SCAN is often half the real one."], "caution": "Some of these results are doubtful; see the notes after them.", "values": {"net_doping_per_cm3": [1e+18, 1e+19, 1e+20, 1e+21], "seebeck_coefficient_microvolt_per_K": {"300 K": [-413, -224, -108, -62], "600 K": [-570, -377, -220, -112], "900 K": [-678, -481, -298, -149]}, "seebeck_coefficient_with_scattering_by_density_of_states_microvolt_per_K": {"300 K": [-356, -169, -12, -20], "600 K": [-451, -256, -80, -19], "900 K": [-529, -332, -146, -34]}, "seebeck_coefficient_by_axis_microvolt_per_K": {"a": {"300 K": [-411, -222, -106, -66], "600 K": [-569, -376, -222, -120], "900 K": [-683, -487, -305, -158]}, "b": {"300 K": [-416, -227, -119, -66], "600 K": [-585, -392, -235, -119], "900 K": [-694, -497, -312, -156]}, "c": {"300 K": [-413, -223, -102, -53], "600 K": [-557, -364, -204, -93], "900 K": [-655, -459, -275, -126]}}, "conductivity_over_relaxation_time_1e18_per_ohm_m_s": {"300 K": [0.054, 0.54, 4.8, 35], "600 K": [0.046, 0.46, 4.2, 32], "900 K": [0.037, 0.37, 3.6, 29]}, "conductivity_over_relaxation_time_by_axis_1e18_per_ohm_m_s": {"a": {"300 K": [0.059, 0.59, 5.2, 37], "600 K": [0.05, 0.49, 4.5, 36], "900 K": [0.041, 0.41, 3.9, 33]}, "b": {"300 K": [0.044, 0.44, 4.2, 35], "600 K": [0.041, 0.4, 3.9, 33], "900 K": [0.035, 0.35, 3.4, 30]}, "c": {"300 K": [0.059, 0.58, 5.2, 32], "600 K": [0.048, 0.48, 4.2, 28], "900 K": [0.036, 0.36, 3.3, 24]}}, "undoped_seebeck_coefficient_microvolt_per_K": {"900 K": -511}, "undoped_seebeck_coefficient_with_scattering_by_density_of_states_microvolt_per_K": {"900 K": -724}, "undoped_seebeck_coefficient_by_axis_microvolt_per_K": {"a": {"900 K": -569}, "b": {"900 K": -605}, "c": {"900 K": -370}}, "undoped_conductivity_over_relaxation_time_1e18_per_ohm_m_s": {"900 K": 0.0011}, "undoped_conductivity_over_relaxation_time_by_axis_1e18_per_ohm_m_s": {"a": {"900 K": 0.0011}, "b": {"900 K": 0.00095}, "c": {"900 K": 0.0011}}, "undoped_carriers_of_each_sign_per_cm3": {"900 K": 2.1e+16}, "fermi_level_above_the_conduction_band_bottom_eV": {"300 K": [-0.06, 0.01, 0.13, 0.29], "600 K": [-0.19, -0.06, 0.08, 0.27], "900 K": [-0.36, -0.18, 0.0, 0.23]}, "conductivity_mass_in_electron_masses": {"300 K": [0.52, 0.53, 0.58, 0.81], "600 K": [0.61, 0.62, 0.67, 0.87], "900 K": [0.75, 0.76, 0.79, 0.97]}, "seebeck_mass_in_electron_masses": {"300 K": [0.53, 0.55, 0.85, 2.1], "600 K": [0.9, 0.94, 1.2, 2.1], "900 K": [1.4, 1.4, 1.6, 2.0]}, "highest_power_factor_over_relaxation_time_1e10_W_per_m_K2_s": {"300 K": 14, "600 K": 40, "900 K": 64}, "doping_at_that_power_factor_per_cm3": {"300 K": 7e+20, "600 K": 9e+20, "900 K": 1e+21}, "seebeck_coefficient_at_that_power_factor_microvolt_per_K": {"300 K": -76, "600 K": -117, "900 K": -149}, "with_a_coefficient_of_at_least_100_microvolt_per_K": {"highest_power_factor_over_relaxation_time_1e10_W_per_m_K2_s": {"300 K": 11}, "doping_at_that_power_factor_per_cm3": {"300 K": 3e+20}, "seebeck_coefficient_at_that_power_factor_microvolt_per_K": {"300 K": -100}}, "gap_of_these_bands_eV": 1.43}, "structure": {"cell": {"a": 5.913, "b": 6.125, "c": 8.488}, "sites": [["Mg", "4c", 0.25, 0.25, 0.25], ["Zn", "4e", 0, 0.25, 0.6479], ["Pt", "4a", 0, 0, 0], ["O", "8h", 0, 0.0215, 0.2384], ["O", "8i", 0.2263, 0.25, 0.0025]], "relaxed_in": "r²SCAN", "starting_structure": "a calculated one from the Alexandria database"}, "ground_state": {"method": "r²SCAN", "program": "dft", "energy_above_hull_meV_per_atom": 0, "magnetic_order": "none"}, "notes_on_the_results": {"notes": ["The bands have a gap of 1.43 eV, against a gap of 1.36 eV without spin–orbit coupling.", "Within 0.3 eV of their bottom, the conduction bands have minima at the zone-boundary point k = (0, 0, 1) (one valley), at a point near k = (0.51, 0.4, 0) (4 valleys, 0.16 eV higher) and at the zone-boundary point k = (0.5, 0.5, 0) (2 valleys, 0.20 eV higher). Here k is in the reciprocal axes of the conventional cell. Valleys with a barrier of under 15 meV between them count as one.", "The undoped values hang on the gap, and the coefficient above all on the assumption that electrons and holes have the same relaxation time. At 900 K they hold only for a perfect crystal, since a real one's defects can outnumber so few carriers. At 300 and 600 K the gap is too wide for the sums to give them.", "The highest power factor is sought among the dopings of 10¹⁷ to 10²¹ per cm³ that give the coefficient the carriers' own sign, and leave the Fermi level within 0.5 eV of the gap. At 900 K it is still rising at one of those limits. At 300 K its coefficient is under 100 μV/K in size, so the carriers' own conduction of heat would leave a poor thermoelectric."]}, "run_times": {"this_property": ["r²SCAN+SOC single point with band energies, 3 runs (14 atoms, 4×4×4 k-mesh): from 8 s (bands at 14 k-points) to 25 s (bands at 78 k-points) on 16 vCPUs (Intel Xeon), summing to 49 s.", "BoltzTraP2, band interpolation and Boltzmann transport (14 atoms, 7 bands, 118 irreducible k-points): 5 s on 4 vCPUs (Intel Xeon).", "BoltzTraP2, band interpolation and search for valleys (14 atoms, 7 bands, 118 irreducible k-points): 2 s on 4 vCPUs (Intel Xeon).", "Together these used 14 vCPU-minutes."]}}